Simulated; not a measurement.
{"formula": "CuInO2", "space_group": "R-3m", "property": "the optical frequencies, with the atoms that move in each", "method": {"name": "lattice dynamics at Γ, starting from the crystal as relaxed in PBE0", "program": "our DFT code", "run_in": "PBE0", "as_run": ["Our DFT code calculated the vibrations at Γ by perturbation theory in PBE0, for the relaxed crystal."], "in_general": "The harmonic frequencies at the zone centre of the primitive cell are calculated in the ground state's own method and magnetic order, for a metal or an insulator. They leave out the longitudinal shift, anharmonicity and the rest of the zone, so they can't show that a crystal is stable. Against 15 or more crystals' measurements, r²SCAN's and HSE06's highest frequency was typically 2 or 3% off, more if soft. Our DFT code gives the force constants, or VASP the forces on displaced atoms, from which our own scripts take them. The scripts impose the crystal's symmetry and the acoustic sum rule, and find the modes."}, "notes": ["Our DFT code calculated the vibrations at Γ by perturbation theory in PBE0, for the relaxed crystal."], "values": {"lowest_optical_vibration_at_Γ_in_cm⁻¹": 126, "highest_vibration_at_Γ_without_the_longitudinal_shift_in_cm⁻¹": 678}, "structure": {"cell": {"a": 3.309, "c": 17.334}, "sites": [["Cu", "3a", 0, 0, 0], ["In", "3b", 0, 0, 0.5], ["O", "6c", 0, 0, 0.106]], "relaxed_in": "PBE0", "starting_structure": "a measured one from the Crystallography Open Database"}, "notes_on_the_results": {"notes": ["Optical vibrations at Γ in cm⁻¹, each with the element that has the largest share of its kinetic energy: 126 (×2, 68% Cu), 275 (49% Cu), 344 (×2, 100% O), 373 (×2, 83% O), 614 (78% O), 678 (100% O). In a polar crystal these are the transverse frequencies.", "Each element's frequency in cm⁻¹, if one of its atoms moved in every primitive cell, all in step, with the other atoms held, as a root mean square over sites and directions: Cu 218, In 173 and O 452. That leaves out the forces between an atom and its own copies, the nearest 3.3 Å away, so an atom that moved alone could be far faster. The root mean square of all the frequencies at Γ, with the three acoustic ones as zero, is 349 cm⁻¹."]}, "run_times": {"this_calculation": ["Our DFT code, PBE0 DFPT Γ-point phonons with their ground state (4 atoms, 500 k-points): 2.3 min on 16 vCPUs (AMD EPYC)."]}}